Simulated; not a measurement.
{"formula": "AgPd(IO3)3", "space_group": "P-1", "property": "relaxed structure and ground state", "method": {"name": "PBE+D3", "program": "dft", "in_general": "The crystal is relaxed with density functional theory in a plane-wave PAW code, using PBE+D3, with spin. That is PBE, a GGA functional, with the D3(BJ) correction for dispersion forces. DFT starts from a learned potential's guess (PET-MAD or PET-OMat) where that lies near the starting structure, and from the starting structure too where the guess goes far. A few collinear magnetic orders are tried wherever a moment survives, and the relaxation keeps the starting symmetry unless such an order lowers it. All this is at 0 K, for perfectly ordered crystals, without zero-point energy, spin–orbit coupling or a Hubbard U."}, "structure": {"cell": {"a": 6.953, "b": 8.302, "c": 8.793, "alpha": 63.23, "beta": 74.21, "gamma": 81.67}, "sites": [["Ag", "2i", 0.321, 0.1389, 0.1693], ["Pd", "1a", 0, 0, 0], ["Pd", "1b", 0, 0, 0.5], ["I", "2i", 0.2343, 0.6438, 0.7833], ["I", "2i", 0.2824, 0.2137, 0.5911], ["I", "2i", 0.3081, 0.7017, 0.2158], ["O", "2i", 0.0963, 0.2253, 0.7872], ["O", "2i", 0.0753, 0.8647, 0.734], ["O", "2i", 0.0904, 0.2358, 0.4664], ["O", "2i", 0.1819, 0.5756, 0.0165], ["O", "2i", 0.287, 0.9212, 0.0173], ["O", "2i", 0.3183, 0.4535, 0.5003], ["O", "2i", 0.3693, 0.8182, 0.333], ["O", "2i", 0.4359, 0.353, 0.8827], ["O", "2i", 0.4748, 0.7609, 0.6955]], "relaxed_in": "PBE+D3", "starting_structure": "a measured one from the Crystallography Open Database", "before_relaxation": {"space_group": "P-1", "cell": {"a": 7.315, "b": 7.991, "c": 8.575, "alpha": 63.75, "beta": 76.59, "gamma": 82.27}, "sites": [["Ag", "2i", 0.3167, 0.1786, 0.1575], ["Pd", "1a", 0, 0, 0], ["Pd", "1b", 0, 0, 0.5], ["I", "2i", 0.2465, 0.644, 0.768], ["I", "2i", 0.2798, 0.2091, 0.603], ["I", "2i", 0.3058, 0.7156, 0.2144], ["O", "2i", 0.0791, 0.2238, 0.7721], ["O", "2i", 0.0894, 0.8586, 0.731], ["O", "2i", 0.1405, 0.2263, 0.4422], ["O", "2i", 0.2136, 0.5601, 0.0035], ["O", "2i", 0.2738, 0.9311, 0.0134], ["O", "2i", 0.3214, 0.4513, 0.5092], ["O", "2i", 0.325, 0.8335, 0.3455], ["O", "2i", 0.4461, 0.3266, 0.8576], ["O", "2i", 0.4625, 0.7641, 0.6871]]}}, "values": {"volume_Å3_per_atom": 15.57, "density_g_per_cm3": 5.63, "formation_energy_eV_per_atom": -0.293, "band_gap_eV": 1.53, "least_direct_gap_eV": 1.55, "magnetic_order": "none"}, "measured": ["Measured at 173 K: a = 7.315 Å, b = 7.991 Å, c = 8.575 Å, α = 63.75°, β = 76.59° and γ = 82.27° (Sun et al., Inorganic Chemistry, 2010; COD 4316839). The relaxed volume is 0.2% smaller. In the measured cell, the relaxed fractional coordinates put the farthest atom 0.39 Å from its measured place. One Ag atom's 6 nearest O in the measured crystal lie at a mean of 2.61 Å, and in the relaxed one the same atoms lie at a mean of 2.73 Å. Either the calculation or the measurement may be at fault, since published coordinates are often much less sure than the cell."], "notes_on_the_results": {"notes": ["Relaxed AgPd(IO₃)₃: space group P-1, 28 atoms in the primitive cell, 15.57 Å³ per atom, 5.63 g/cm³", "Neighbours: Ag has 6 O at 2.33 to 2.88 Å and 1 Pd at 2.99 Å [1 more O at 3.05 Å]. Pd1 has 4 O (2 at 1.99 and 2 at 2.03 Å) [PdO₄ square]. Pd2 has 4 O (2 at 2.01 and 2 at 2.03 Å) and 2 Ag at 2.99 Å [PdO₄ square]. I1 and I2 have 3 O at 1.81 to 1.93 Å [IO₃ trigonal pyramid]. I3 has 4 O (2 at 1.85, 1 at 1.89 and 1 at 2.43 Å) [IO₃ trigonal pyramid]. O1 and O3 have 1 I at 1.89 Å and 1 Pd at 1.99 to 2.01 Å (I–O–Pd 115 to 121°). O2 has 1 I at 1.93 Å, 1 Pd at 2.03 Å (I–O–Pd 120°) and 1 Ag at 2.65 Å. O4 has 1 I at 1.81 Å. O5 has 1 I at 1.89 Å, 1 Pd at 2.03 Å (I–O–Pd 113°) and 2 Ag at 2.75 and 2.88 Å. O6 has 2 I at 1.81 and 2.43 Å (133° apart). O7, O8 and O9 have 1 I at 1.85 Å and 1 Ag at 2.33 to 2.50 Å (I–O–Ag 108 to 133°).", "The strongest bonds, judged by their lengths, form a three-dimensional network, which would be layers without the I–O bonds of 2.43 Å or more.", "Formation energy: −0.293 eV per atom, from fcc Ag (space group Fm-3m), fcc Pd (space group Fm-3m), solid I₂ (space group Cmce) and O₂ molecules.", "Magnetism: no moments survive from a start with parallel spins.", "Band gap (PBE+D3): 1.53 eV, indirect, from the zone-boundary point k = (0, 0.5, 0) to the zone-boundary point k = (0.5, 0, 0). The least direct gap is 1.55 eV, at the zone-boundary point k = (0.5, 0, 0). Here k is in the reciprocal axes of the conventional cell."]}, "run_times": {"this_calculation": ["The learned potential PET-MAD, first guess at the structure, which DFT may not use (28 atoms): 18 s on 4 vCPUs (Intel Xeon).", "PBE+D3 single point, 2 runs (28 atoms): 15 s (3×3×3 k-mesh, spin-polarised) and 22 s (96 k-points) on 16 vCPUs (AMD EPYC).", "PBE+D3 relaxation, 2 runs (28 atoms): 14 s (36 k-points, 2 steps) and 39 s (3×3×3 k-mesh, 19 steps) on 16 vCPUs (AMD EPYC).", "PBE+D3 single point with band energies, 2 runs (28 atoms, 36 k-points): 21 s (bands at 59 k-points) and 42 s (bands at 92 k-points) on 16 vCPUs (Intel Xeon).", "s-dftd3, D3 dispersion energies at several volumes (28 atoms): 2 s on 4 vCPUs (Intel Xeon).", "Together these used 42 vCPU-minutes."]}}